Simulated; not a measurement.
{"formula": "Ba3Dy2O5Cl2", "space_group": "I4/mmm", "property": "effective masses", "method": {"name": "r²SCAN without spin–orbit coupling or phonons, as the bare bands' conductivity masses, averaged over each edge's carriers at 300 K", "program": "Our DFT code and BoltzTraP2 26.3.1", "known_error": "We have no test with 4f electrons in the core, and in our tests against HSE06 with spin–orbit coupling, r²SCAN's mean masses were 8% off for the electrons of 12 semiconductors and 13% off for the holes of nine, which were mostly too light."}, "notes": ["A carrier's mass is the harmonic mean over directions.", "The distance to the next band is the least at one k-point, among the states within 0.1 eV of the edge.", "Real 4f levels, which are left out, can lie within the gap, and then take the place of a band edge.", "Values are capped at 50 mₑ. A heavier mass is only rough, and the interpolation's noise can make it far too light.", "Coordinates of k are in the reciprocal axes of the conventional cell.", "The remaining notes are on the crystal's structure and ground state.", "Dy is calculated as trivalent, with its 4f electrons held in the core, so their moment and levels are left out. Its PAW file is pslibrary's, regenerated with an added f projector that was set by agreement with VASP.", "The gap in r²SCAN is usually too narrow, but the 4f levels that are left out, above all Pr's and Tb's, can really lie inside a wide gap, and make the real one narrower still."], "values": {"electron_mass_mₑ": 0.65, "electron_masses_by_direction_mₑ": {"in the ab plane": 0.53, "along c": 1.2}, "electron_density_of_states_mass_mₑ": 0.67, "effective_density_of_conduction_states_at_300_K_per_cm3": 1.4e+19, "conduction_bottom_at": "zone-boundary point k = (0, 0, 1)", "distance_to_the_next_conduction_band_eV": 0.31, "hole_mass_mₑ": 1.3, "hole_masses_by_direction_mₑ": {"in the ab plane": 0.9, "along c": "over 50"}, "hole_density_of_states_mass_mₑ": 3.9, "effective_density_of_valence_states_at_300_K_per_cm3": 1.9e+20, "valence_top_at": "Γ", "distance_to_the_next_valence_band_eV": 0.0}, "structure": {"cell": {"a": 4.423, "c": 24.914}, "sites": [["Ba", "2a", 0, 0, 0], ["Ba", "4e", 0, 0, 0.1617], ["Dy", "4e", 0, 0, 0.4146], ["O", "2b", 0, 0, 0.5], ["O", "8g", 0, 0.5, 0.0968], ["Cl", "4e", 0, 0, 0.2948]], "relaxed_in": "r²SCAN", "starting_structure": "a calculated one from the Open Quantum Materials Database"}, "ground_state": {"method": "r²SCAN", "program": "our DFT code", "energy_above_hull_meV_per_atom": 0, "magnetic_order_without_4f_moments": "none"}, "notes_on_the_results": {"notes": ["The valence band comes within 0.02 eV of its top at the zone-boundary point k = (0, 0, 1) too.", "Holes, whose edge lies at Γ: 0.90 mₑ in the ab plane and 140 along c, with a harmonic mean of 1.34. Their band comes within 0.02 eV of that edge at the zone-boundary point k = (0, 0, 1), where the gap counts as direct. Their density-of-states mass, with all bands and valleys, is 3.89 mₑ. Two bands meet at the edge."]}, "run_times": {"this_property": ["Our DFT code, r²SCAN single point with band energies, 2 runs (12 atoms, 49 k-points): 4 s (bands at 1 k-point) and 10 s (bands at 35 k-points) on 4 vCPUs (AMD EPYC).", "Our DFT code, r²SCAN single point with band energies, 5 runs (12 atoms, 49 k-points): from 7 s (bands at 152 k-points) to 21 s (bands at 320 k-points) on 16 vCPUs (AMD EPYC), summing to 67 s.", "BoltzTraP2, band interpolation and Boltzmann transport (12 atoms, 6 bands, 562 irreducible k-points): 14 s on 4 vCPUs (Intel Xeon).", "Together these used 20 vCPU-minutes."]}}